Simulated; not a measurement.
{"property": "binding energies and charge levels of a defect pair", "host": "β-Ga₂O₃", "formula": "Ga2O3", "space_group": "C2/m", "defect": "Be on a site of Ga next to Sn on a site of Ga", "symbol": "Be_Ga–Sn_Ga", "method": "The defects' values and the gaps are calculated by DFT, and not measured. The main ones are the hybrid HSE06's, with PBE0's and r²SCAN's beside them where those were obtained. The program is the DFT code, a plane-wave PAW code, at 420 eV, with one mean-value k-point in each supercell. In every functional the cell is held at r²SCAN's lattice, and the host's sites and the distances between them are r²SCAN's. At each charge r²SCAN relaxed many starts in the small cell (sites, bonds made or broken, spins and random moves), and the best of those in the main cell. HSE06 then relaxed the best few at the charges that might be stable, with further starts where a carrier might settle on one atom. PBE0, whose gap is wider, relaxed HSE06's lowest states again. Charged cells have Kumagai and Oba's correction (Phys. Rev. B 89, 195205), by our own code, with the static permittivity. Band edges are the perfect crystal's in the same functional, a hybrid's from a coarse mesh plus r²SCAN's change to a fine one, and they aren't shifted to the measured gap. As a check of the size, r²SCAN's lowest structures were relaxed again in the large cell. There is no spin–orbit coupling, dispersion term or vibrational energy. Each run's spin is collinear and fixed. Open shells with no net spin were tried only on dangling bonds in a covalent crystal, or where some moments had turned over by themselves. Holes on separate anions were mostly tried only with parallel spins, so their net spin is undecided.", "known_error": "Against 60 measured levels of pairs, most of them in Si and none a deep one in an oxide, this method's HSE06 missed by 0.09 eV on average and by at most 0.42, so close levels or spins may be in the wrong order, and 14 of the 60 came out metastable or at or beyond a band's edge. Against 18 measured binding energies HSE06 missed by 0.21 eV on average and by at most 0.74, nearly always binding too strongly. Other functionals' values weren't checked against measurements. Levels in wide-gap oxides and nitrides are probably less sure, since they move with the share of exact exchange. The large cell moved about 95% of r²SCAN's levels and bindings by 0.09 eV or less, though it tends to move a layered host's further. Searching 61 defects again, with three times the random moves, found a lower state in HSE06 for 5 of them, by 0.2 to 0.5 eV, and at 7 of 183 stable charges.", "definitions": "The two parts are nearest neighbours of their kinds of site, and an interstitial lies beside its partner or on an atom beside it. A binding energy is the separate parts' energy less the pair's, so it's positive where they attract. At a fixed charge the parts share it in the cheapest way that their counted states allow, which may leave a hole (h⁺) or an electron (e⁻) to the crystal. At a given Fermi level each has its own stable charge, and electrons come and go at that level. A neutral defect is the lowest of its neutral state and its charged ones with their carriers given to the crystal, at the band's edge or self-trapped. Each charge has the lowest sites, shape and spin that were found for it, so a level may join states on unlike sites. Levels are thermodynamic. Stable charges, structures and unlabelled values are HSE06's. A level at or just beyond an edge is of a localised state, and may lie inside the real gap, above all where HSE06's is too narrow. Another functional's values are for the same charges, from its own valence band, and may lie outside its own gap. They're left out where no such state was obtained in it, or its lowest isn't counted. A state isn't counted if a carrier has over 30% of its weight spread on the far half of the atoms, so shallow, hydrogen-like levels are missing, and such a donor or acceptor shows as charged across the gap. Nor is one in which the host breaks down at an extreme charge, by joining its anions with more holes than the parts bring or by further atoms leaving their sites, though most that have a milder charge's shape do count, as do most pairs with v_O at +2. Such states weren't searched in full. A state's energy is its cell's less the perfect cell's, with its electrons exchanged at the valence band's top and no reservoir for its atoms. Its nearest atoms are in Å from its middle. An atom's moment is the spin in its share of the cell, which can be a neighbour's dangling bond's. A small v is a vacancy.", "notes_with_values_in_HSE06_unless_they_name_another_method": ["Some of these results are doubtful; see the notes after them."], "band_gap_eV": {"HSE06": 4.18, "PBE0": 4.9, "r2SCAN": 3.03}, "binding_energies": {"at_fixed_charge": [{"reaction": "Be_Ga(0) + Sn_Ga(+1) → Be_Ga–Sn_Ga(+1)", "binding_eV": {"HSE06": 0.13, "PBE0": 0.13, "r2SCAN": 0.14, "r2SCAN_in_the_large_cell": 0.13}}, {"reaction": "Be_Ga(-1) + Sn_Ga(+1) → Be_Ga–Sn_Ga(0)", "binding_eV": {"HSE06": 0.51, "PBE0": 0.51, "r2SCAN": 0.51, "r2SCAN_in_the_large_cell": 0.49}}], "by_fermi_level_in_HSE06": [{"fermi_level": "the host's own trapped hole's", "reaction": "Be_Ga(+1) + Sn_Ga(+1) + e⁻ → Be_Ga–Sn_Ga(+1)", "doubt": "Undecided, since in HSE06 it would move by -0.4 eV with the rearranged states that aren't counted.", "binding_eV": {"HSE06": -0.18}}, {"fermi_level": "mid-gap", "reaction": "Be_Ga(-1) + Sn_Ga(+1) → Be_Ga–Sn_Ga(0)", "binding_eV": {"HSE06": 0.51}}, {"fermi_level": "the conduction band's bottom", "reaction": "Be_Ga(-1) + Sn_Ga(+1) → Be_Ga–Sn_Ga(0)", "binding_eV": {"HSE06": 0.51}}], "between_neutral_defects_in_HSE06": {"binding_eV": {"HSE06": 3.5}, "with_their_carriers_in_the_crystal": ["Sn_Ga(+1)"]}, "further_apart_in_r2SCAN": {"charge": 0, "about": "Some pairings beyond nearest neighbours, on the nearest pair's kinds of site, each relaxed once at its spin, with no search. A negative energy means that it's bound more strongly.", "pairings": [{"sites_apart_Å": 4.47, "energy_above_the_nearest_pair_eV": {"r2SCAN": 0.22}}]}}, "stable_charges_in_HSE06": [1, 0], "charge_transition_levels": [{"transition": "(+1/0)", "above_valence_band_eV": {"HSE06": 0.82, "PBE0": 1.21, "r2SCAN": 0.03, "r2SCAN_in_the_large_cell": 0.03}, "below_conduction_band_in_HSE06_eV": 3.37}], "parts_alone": {"Be_Ga": {"stable_charges_in_HSE06": [1, 0, -1], "charge_transition_levels": [{"transition": "(+1/0)", "above_valence_band_eV": {"HSE06": 0.55, "PBE0": 0.94, "r2SCAN": -0.1, "r2SCAN_in_the_large_cell": -0.08}, "below_conduction_band_in_HSE06_eV": 3.63}, {"transition": "(0/-1)", "above_valence_band_eV": {"HSE06": 1.2, "PBE0": 1.59, "r2SCAN": 0.4, "r2SCAN_in_the_large_cell": 0.39}, "below_conduction_band_in_HSE06_eV": 2.99}]}, "Sn_Ga": {"stable_charges_in_HSE06": [1], "charge_transition_levels": []}}, "states": [{"method": "HSE06", "charge": 1, "stable_for_fermi_levels_eV": [0.0, 0.82], "net_spin_μB": 1, "structure": "One Be lies 0.30 Å from a 4-fold site of Ga, with 4 O at 1.59 to 1.95 Å. One Sn lies on a 6-fold site of Ga, with 6 O at 2.02 to 2.10 Å. Those two atoms are 3.31 Å apart. Its largest moments, in μB, are 0.91 on O.", "energy_eV": {"HSE06": 1444.765}, "of_which_Kumagai_Oba_correction_eV": 0.138, "nearest_atoms": ["Be 1.65 0.00 -0.17", "Sn -1.65 0.00 0.17", "O 2.46 -1.36 -0.15", "O 2.46 1.36 -0.15", "O 0.30 0.00 0.83", "O 1.16 0.00 -2.06", "O -1.35 -1.58 -1.04", "O -1.35 1.58 -1.04", "O -3.65 0.00 -0.19", "O -1.86 1.53 1.59", "O -1.86 -1.53 1.59"], "next_state_found": {"method": "HSE06", "higher_by_eV": {"HSE06": 0.17}, "net_spin_μB": 1, "structure": "One Be lies on a 4-fold site of Ga, with 4 O at 1.61 to 1.76 Å. One Sn lies on a 6-fold site of Ga, with 6 O at 2.01 to 2.11 Å. Those two atoms are 3.23 Å apart. Its largest moments, in μB, are 0.82 on O."}}, {"method": "HSE06", "charge": 0, "stable_for_fermi_levels_eV": [0.82, 4.18], "net_spin_μB": 0, "structure": "One Be lies on a 4-fold site of Ga, with 4 O at 1.62 to 1.95 Å. One Sn lies on a 6-fold site of Ga, with 6 O at 2.02 to 2.11 Å. Those two atoms are 3.40 Å apart.", "energy_eV": {"HSE06": 1445.583}, "of_which_Kumagai_Oba_correction_eV": 0, "nearest_atoms": ["Be 1.66 0.00 -0.34", "Sn -1.66 0.00 0.34", "O 2.45 -1.37 0.00", "O 2.45 1.37 0.00", "O 1.10 0.00 -1.89", "O 0.25 0.00 1.01", "O -1.42 -1.60 -0.86", "O -1.41 1.60 -0.86", "O -3.68 0.00 -0.01", "O -1.90 -1.54 1.77", "O -1.90 1.54 1.77"], "next_state_found": {"method": "HSE06", "higher_by_eV": {"HSE06": 0.07}, "net_spin_μB": 0, "structure": "One Be lies on a 4-fold site of Ga, with 4 O at 1.66 to 1.78 Å. One Sn lies on a 6-fold site of Ga, with 6 O at 2.00 to 2.11 Å. Those two atoms are 3.26 Å apart."}}], "search": {"charges_tried": [-2, -1, 0, 1, 2], "r2SCAN_relaxations_in_the_small_cell": 343, "r2SCAN_relaxations_in_the_main_cell": 30, "HSE06_relaxations": 13}, "host_crystal": {"lattice": "relaxed in r²SCAN", "primitive_cell_Å": ["0.0000 3.0389 0.0000", "-1.3883 0.0000 5.6397", "6.1273 -1.5195 0.0024"], "atoms_Å": ["Ga 0.7000 0.0000 1.6630", "Ga 4.0390 1.5195 3.9792", "Ga 3.9246 0.0000 1.0480", "Ga 0.8144 1.5195 4.5941", "O 1.1667 0.0000 3.4363", "O 3.5723 1.5195 2.2059", "O 2.0360 0.0000 0.3591", "O 2.7030 1.5195 5.2830", "O 5.0319 0.0000 4.2674", "O -0.2929 1.5195 1.3748"], "static_permittivity_in_r2SCAN_xx_yy_zz": [10.2, 10.4, 12.2], "supercells": {"small": {"atoms": 80, "nearest_image_Å": 9.5}, "main": {"atoms": 170, "nearest_image_Å": 12.6, "matrix": [[-2, -2, -1], [-4, 1, 0], [1, -1, -2]], "k_point": [0.23, -0.188, -0.083]}, "large": {"atoms": 340, "nearest_image_Å": 16.3}}}, "notes_on_the_results": {"notes_with_values_in_HSE06_unless_they_name_another_method": ["Be_Ga–Sn_Ga(+2) has a state in which atoms of the host have joined or left their sites to take the further holes, which isn't counted. It would lie under the less positive charges for a Fermi level below 0.67 eV.", "Be_Ga(+2) has a state in which atoms of the host have joined or left their sites to take the further holes, which isn't counted. It would lie under the less positive charges for a Fermi level below 0.79 eV.", "In HSE06 the host traps a hole by itself, 0.24 eV from the band's edge, so a further one that a defect holds no more than 0.05 eV deeper isn't counted."]}, "run_times": ["search of many r²SCAN relaxations, four at a time, in the small cell, 8 runs (80 atoms): 819 to 4,611 s each on 16 vCPUs (AMD EPYC, Intel Xeon).", "r²SCAN relaxation, in the main cell, 32 runs: 52 to 551 s each on 8 vCPUs (AMD EPYC, Intel Xeon).", "HSE06 band edges, in the primitive cell (10 atoms): 16 s on 32 vCPUs (AMD EPYC).", "r²SCAN band edges, in the primitive cell, 2 runs (10 atoms): 4 to 44 s each on 32 vCPUs (AMD EPYC).", "HSE06 relaxation, in the main cell, 14 runs: 7 to 23 s each on one H100.", "r²SCAN relaxation, in the large cell: 58 s on 32 vCPUs (AMD EPYC).", "r²SCAN relaxation, in the large cell, 3 runs: 6 to 15 s each on one H100.", "PBE0 relaxation, in the main cell, 4 runs: 6 to 12 s each on one H100.", "PBE0 band edges, in the primitive cell (10 atoms): 13 s on 32 vCPUs (AMD EPYC)."]}